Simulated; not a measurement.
{"formula": "Mg2CdO3", "space_group": "Cc", "property": "surface energy and band edges", "of": {"face": "(1 0 1)", "terminations": ["O, with Mg2CdO at 0.13 Å beneath it as cut", "O, with Mg2CdO at 0.13 Å beneath it as cut"]}, "method": {"name": "r²SCAN on a slab", "program": "dft"}, "notes": ["The cut breaks 8.5 Mg–O (1.96 to 1.99 Å) and 4.2 Cd–O (2.19 Å) bonds per nm², for the two new faces together.", "The slab's two sides end in the same planes, but their atoms may lie differently, so its energy and stress are their means, and any pair of numbers has one for each.", "The slab is bare and stoichiometric. A learned potential (PET-OMat) chose its cut.", "The remaining notes are on the crystal's structure and ground state.", "The gap of an oxide of Zn, Cd, In or tetravalent Sn in r²SCAN is often half the real one."], "caution": "Some of these results are doubtful; see the notes after them.", "structure": {"cell": {"a": 5.773, "b": 10.069, "c": 5.73, "beta": 108.78}, "sites": [["Mg", "4a", 0, 0.0827, 0], ["Mg", "4a", 0.0006, 0.2448, 0.4994], ["Cd", "4a", 0.0028, 0.4135, 0.0071], ["O", "4a", 0.3568, 0.0992, 0.1043], ["O", "4a", 0.362, 0.2666, 0.6335], ["O", "4a", 0.4041, 0.4187, 0.1359]], "relaxed_in": "r²SCAN", "starting_structure": "a calculated one from the Alexandria database", "slab": {"atoms": 120, "thickness_A": 16.7, "surface_cell": {"a": 9.35, "b": 10.07, "gamma": 90.0}}}, "values": {"mean_surface_energy_J_per_m2": null, "ionisation_energy_eV": null, "electron_affinity_eV": null}, "ground_state": {"method": "r²SCAN", "program": "dft", "energy_above_hull_meV_per_atom": 126, "magnetic_order": "none"}, "notes_on_the_results": {"notes": ["As cut, the slab has an electric field inside, from a polar cut or from charge that passes between its sides, and it wasn't relaxed. Another termination of this face needn't have one. Such a field tilts a slab's levels, and makes its energy depend on its thickness. So its figures are unreliable, and none is given as a value.", "The remaining notes are on the crystal's structure and ground state.", "Another structure of this formula, one from OQMD in space group P-3m1, lies 72 meV per atom below the crystal."], "on_the_method": {"known_error": "None applies, since it gives no value."}}, "run_times": {"this_property": ["The learned potential PET-OMat, first guess at the structure, which DFT may not use (12 atoms): 13 s on 4 vCPUs (AMD EPYC).", "The learned potential PET-OMat, screening and relaxations of candidate slabs, 5 runs (at most 128 atoms): from 58 s (1 face) to 6.2 min (14 faces) on 16 vCPUs (AMD EPYC), summing to 13 min.", "r²SCAN relaxation in a fixed cell, 4 runs (cell with vacuum): from 12 s (36 atoms, 9 k-points, 4 steps) to 59 s (120 atoms, 3 k-points, 4 steps) on 16 vCPUs (AMD EPYC), summing to 2.1 min.", "r²SCAN single point, 17 runs: from 15 s (36 atoms, 16 k-points, cell with vacuum) to 2.7 min (60 atoms, 100 k-points, cell with vacuum) on 16 vCPUs (AMD EPYC), summing to 17 min.", "r²SCAN single point, 6 runs: from 11 s (12 atoms, 80 k-points) to 27 s (36 atoms, 9 k-points, cell with vacuum) on 4 vCPUs (AMD EPYC), summing to 1.9 min.", "r²SCAN single point with band energies, 2 runs (cell with vacuum): 69 s (48 atoms, 16 k-points, bands at 38 k-points) and 4.0 min (120 atoms, 8 k-points, bands at 22 k-points) on 16 vCPUs (AMD EPYC).", "r²SCAN single point with band energies, 2 runs (12 atoms, bands at 1 k-point): 10 s (45 k-points) and 12 s (4×4×4 k-mesh) on 4 vCPUs (AMD EPYC).", "HSE06 single point (12 atoms, 4×4×4 k-mesh): 22 s on 16 vCPUs (AMD EPYC).", "HSE06 single point, 2 runs (cell with vacuum): 48 s (36 atoms, 9 k-points) and 2.4 min (84 atoms, 3 k-points) on 16 vCPUs (AMD EPYC).", "Together these used 11 vCPU-hours.", "These runs were for 7 cuts of its faces together."]}}